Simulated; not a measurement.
{"formula": "Li2Nd2Ge3", "space_group": "Cmcm", "property": "Bader charges", "method": {"name": "r²SCAN, with Bader's analysis of the density", "program": "our DFT code", "known_error": "In our tests on ten compounds of lanthanides with 4f in the core, our DFT code's charge on the lanthanide was 0.03 to 0.08 e higher than VASP's, and no other element's differed by more."}, "notes": ["Sites are numbered by element in the order of the structure's list, and are given only where an element's atoms differ by 0.05 e or more.", "A Bader charge is not an oxidation state: in a salt it's usually smaller, and in an alloy it also counts how the atoms share the space.", "Our own script averages the atoms' charges, and gives any maximum of the density on a bond between two like atoms of a non-metal or metalloid to those atoms.", "Electrons between the atoms, as in an electride, count as an atom's unless the density has a maximum there.", "The remaining notes are on the crystal's structure and ground state.", "Nd is calculated as trivalent, with its 4f electrons held in the core, so their moment and levels are left out. Its PAW file is pslibrary's, regenerated with an added f projector that was set by agreement with VASP."], "structure": {"cell": {"a": 4.441, "b": 18.715, "c": 6.928}, "sites": [["Li", "8f", 0, 0.1907, 0.0615], ["Nd", "4c", 0, 0.3419, 0.25], ["Nd", "4c", 0, 0.5525, 0.25], ["Ge", "4c", 0, 0.7201, 0.25], ["Ge", "8f", 0, 0.0614, 0.5683]], "relaxed_in": "r²SCAN", "starting_structure": "a measured one from the Crystallography Open Database"}, "values": {"mean_charges_e": {"Li": 0.83, "Nd": 1.42, "Ge": -1.5}, "charges_of_unlike_sites_e": {"Nd1": 1.38, "Nd2": 1.45, "Ge1": -2.23, "Ge2": -1.13}, "mean_basin_volumes_Å3": {"Li": 3.5, "Nd": 22.0, "Ge": 31.0}}, "ground_state": {"method": "r²SCAN", "program": "our DFT code", "energy_above_hull_meV_per_atom": 0, "magnetic_order_without_4f_moments": "none"}, "run_times": {"this_property": ["Our DFT code, r²SCAN single point with Bader charges (14 atoms, 360 k-points): 18 s on 16 vCPUs (AMD EPYC)."]}}